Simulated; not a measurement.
{"formula": "MoCr2Ir5", "space_group": "Fmm2", "property": "Bader charges", "method": {"name": "r²SCAN, with Bader's analysis of the density", "program": "our DFT code", "known_error": "In our tests on over 100 crystals, our DFT code's and VASP's mean charges of an element differed by 0.01 e in the median, and by about 0.3 e at most, in perchlorates, where our DFT code's match a calculation with all the electrons."}, "notes": ["Sites are numbered by element in the order of the structure's list, and are given only where an element's atoms differ by 0.05 e or more.", "A Bader charge is not an oxidation state: in a salt it's usually smaller, and in an alloy it also counts how the atoms share the space.", "Our own script averages the atoms' charges, and gives any maximum of the density on a bond between two like atoms of a non-metal or metalloid to those atoms.", "Electrons between the atoms, as in an electride, count as an atom's unless the density has a maximum there.", "The values leave out spin–orbit coupling.", "The remaining notes are on the crystal's structure and ground state.", "r²SCAN puts the magnetic metals Cr, Fe and Co too low in energy beside many of their compounds, so one that has been made can seem unstable, most of all where that element is among its competing phases.", "r²SCAN can give a metal moments that are too large, or that the real one lacks, and can choose the wrong order."], "structure": {"cell": {"a": 5.458, "b": 8.704, "c": 9.434}, "sites": [["Mo", "4a", 0, 0, 0], ["Cr", "8c", 0, 0.244, 0.3317], ["Ir", "4a", 0, 0, 0.5026], ["Ir", "8b", 0.25, 0.25, 0.0815], ["Ir", "8d", 0.247, 0, 0.7581]], "relaxed_in": "r²SCAN", "starting_structure": "a calculated one from the Alexandria database"}, "values": {"mean_charges_e": {"Mo": 1.04, "Cr": 1.0, "Ir": -0.61}, "charges_of_unlike_sites_e": {"Ir1": -0.4, "Ir2": -0.63, "Ir3": -0.69}, "mean_basin_volumes_Å3": {"Mo": 12.0, "Cr": 9.4, "Ir": 16.3}}, "ground_state": {"method": "r²SCAN", "program": "our DFT code", "energy_above_hull_meV_per_atom": 36, "magnetic_order": "antiferromagnetic"}, "run_times": {"this_property": ["Our DFT code, r²SCAN single point with Bader charges (8 atoms, 864 k-points, spin-polarised): 93 s on 16 vCPUs (AMD EPYC)."]}}